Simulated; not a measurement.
{"formula": "Ba5Ru2O9(O2)", "space_group": "C2/c", "property": "Mössbauer parameters", "of": {"nucleus": "99Ru"}, "method": {"name": "r²SCAN", "program": "dft", "known_error": "In our tests its isomer shifts missed 11 measured ones by 0.06 mm/s on average, of a range of 1.9."}, "notes": ["The parameters are for atoms at rest. Velocities are for the γ ray of 89.4 keV. The coupling is eQVzz, for the excited level's tabulated quadrupole moment Q of +231 mb (Stone, IAEA, INDC(NDS)-0833, 2021).", "The hyperfine field rests on the calculated magnetic order, leaves out its orbital and dipolar parts, which can be as large, and isn't given as a value. In our tests on two oxides, with parallel spins, it was 0.9 and 2.9 times the measured one.", "The isomer shift is against Ru metal, from the density at the nucleus by a straight line that is fitted to the measured shifts of 11 sites. Four of those are complex ions, which we calculated in salts of our own choice. We haven't compared this nucleus's calculated couplings with measured ones.", "The gradients are those of the magnetic state, whose order, uneven filling of the orbitals or slight distortion can give a site a gradient or an asymmetry that the structure's symmetry forbids.", "The gradient at Ru depends on how its open d shell is filled, which spin–orbit coupling, left out here, can change. In our tests on four salts of Fe with nearly degenerate d orbitals, the splittings were mostly 1.6 to 3 times too large.", "A range runs over a site's atoms, which the magnetic state makes differ.", "The remaining notes are on the crystal's structure and ground state.", "r²SCAN can choose the wrong magnetic order, or give one to a crystal that really has none."], "caution": "The crystal's structure or ground state is in some doubt; see the notes after the results.", "structure": {"cell": {"a": 5.982, "b": 10.311, "c": 18.093, "beta": 91}, "sites": [["Ba", "4e", 0, 0.1645, 0.25], ["Ba", "8f", -0.001, 0.4995, 0.3613], ["Ba", "8f", 0.0061, 0.165, 0.4833], ["Ru", "8f", 0.0051, 0.1677, 0.6739], ["O", "4e", 0, 0.6837, 0.25], ["O", "8f", 0.0091, 0.011, 0.6206], ["O", "8f", 0.1073, 0.4637, 0.5001], ["O", "8f", 0.2209, 0.2435, 0.8872], ["O", "8f", 0.2214, 0.0955, 0.7526], ["O", "8f", 0.2413, 0.2445, 0.6219]], "relaxed_in": "r²SCAN", "starting_structure": "a calculated one from the Alexandria database"}, "values": {"sites": {"Ru": {"isomer_shift_mm_per_s": 0.06, "quadrupole_coupling_mm_per_s": -0.11, "Vzz_1e21_V_per_m2": -1.43, "asymmetry": {"from": 0.43, "to": 0.52}, "contact_hyperfine_field_T": null}}}, "ground_state": {"method": "r²SCAN", "program": "dft", "energy_above_hull_meV_per_atom": 0, "magnetic_order": "antiferromagnetic"}, "notes_on_the_results": {"notes": ["At Ru the calculation gives a contact hyperfine field of size 48.6 T.", "By Löwdin's projections, Ru's d orbitals hold 6.03 electrons, and dxy + dx²−y² − (dxz + dyz)/2 − dz² is 0.00, with z along the axis of Vzz. These counts move charge from anions to cations, so they compare only between sites with like neighbours, and to about 0.03 electron. A positive imbalance makes Vzz more positive, but uneven p orbitals, which aren't counted, often outweigh it.", "The remaining notes are on the crystal's structure and ground state.", "Against the structure on which the magnetic orders were first compared, the lowest one's relaxation strains the crystal by up to 1.6% and shifts atoms by up to 0.11 Å.", "Without a U, the gap in r²SCAN of a compound with moments on an open d shell can be several times too narrow.", "The ground state leaves out spin–orbit coupling, which is strong on Ru, and can change or remove the moments, and with them the order and any gap."]}, "run_times": {"this_property": ["r²SCAN single point with electric field gradients (72 atoms, 32 k-points, spin-polarised): 2.9 min on 16 vCPUs (AMD EPYC).", "r²SCAN single point (72 atoms, 32 k-points, spin-polarised): 5.2 min on 16 vCPUs (AMD EPYC).", "Together these used 2.2 vCPU-hours."]}}